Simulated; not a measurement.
{"formula": "AgScP2O7", "space_group": "C2", "property": "piezoelectric response", "method": {"name": "r²SCAN, from the Berry phases and stresses of strained cells, the Born charges and the vibrations at Γ, at 0 K", "program": "dft", "known_error": "In our tests of r²SCAN on three crystals like wurtzite, d₃₃ was 2 to 20% from the measured one, and a soft crystal's coefficients, or those whose electrons' and atoms' parts largely cancel, can be much further off."}, "notes": ["The coefficients are the independent ones of one domain, in Voigt's notation, with x along a and y in the plane of a and b. e is for a held strain, and d for a free crystal. Both change sign in the inverted crystal.", "The remaining notes are on the crystal's structure and ground state.", "r²SCAN puts Cu's and Ag's filled d levels too high, so such a compound's gap is typically 0.8 to 1.5 eV too narrow, and can close."], "values": {"largest_longitudinal_e_C_per_m2": 0.49, "largest_longitudinal_d_pC_per_N": 10.2, "largest_shear_d_pC_per_N": 26.7, "size_of_hydrostatic_d_pC_per_N": 0.3, "largest_longitudinal_g_mV_m_per_N": 92.1, "largest_thickness_coupling_k2_percent": 1.3, "largest_shear_thickness_coupling_k2_percent": 11.9, "largest_clamped_film_e31f_C_per_m2": 0.9, "largest_harvesting_figure_GPa": 6.9, "e_C_per_m2": {"e14": -0.19, "e16": 0.51, "e21": 0.15, "e22": -0.01, "e23": 0.07, "e25": 0.08, "e34": 0.12, "e36": -0.23}, "d_pC_per_N": {"d14": -8.7, "d16": 22.5, "d21": 1.0, "d22": -1.1, "d23": 0.4, "d25": 1.6, "d34": 4.6, "d36": -10.5}, "elastic_constants_GPa": {"C11": 232, "C12": 85.5, "C13": 97.7, "C22": 175, "C23": 119, "C33": 202, "C44": 69.3, "C55": 75.7, "C66": 29.7, "C15": -18.9, "C25": 28.9, "C35": 16.2, "C46": 18.3}}, "structure": {"cell": {"a": 6.813, "b": 8.518, "c": 4.669, "beta": 100.95}, "sites": [["Ag", "2a", 0, 0, 0], ["Sc", "2a", 0, 0.6177, 0], ["P", "4c", 0.2007, 0.2852, 0.417], ["O", "2b", 0, 0.212, 0.5], ["O", "4c", 0.1481, 0.7913, 0.2994], ["O", "4c", 0.1498, 0.443, 0.2728], ["O", "4c", 0.2385, 0.6635, 0.7899]], "relaxed_in": "r²SCAN", "starting_structure": "a calculated one from the Open Quantum Materials Database"}, "ground_state": {"method": "r²SCAN", "program": "dft", "energy_above_hull_meV_per_atom": 15, "magnetic_order": "none"}, "notes_on_the_results": {"notes": ["The longitudinal e is largest in size along (x, y, z) = (−0.77, 0.57, 0.27), at +0.49 C/m². Of that, +0.16 comes from the electrons with the atoms held, and +0.33 from the atoms' shifts, to which the vibration at 36 cm⁻¹ (66% Ag and 19% O, by kinetic energy) gives +0.30.", "A plate's most nearly longitudinal thickness vibration has a coupling k² of up to 1.3%, with the plate's normal along (x, y, z) = (−0.69, −0.69, 0.19). Along it, the static permittivity with the cell held is 10.6, and the stiffness against stretching is 167 GPa. A shear thickness vibration's k² is up to 11.9%, with the normal along (x, y, z) = (−0.93, 0.00, 0.36). Its motion is along (x, y, z) = (0.00, 1.00, 0.00), with an e of 0.60 C/m² in size and a stiffness at zero field of 22.5 GPa. The static permittivity along that normal is 13.4.", "In a film that its substrate holds in the plane, the transverse coefficient e₃₁,f, which is the charge on its faces for a stretch in the plane, is up to 0.90 C/m² in size, with the film's normal along (x, y, z) = (−0.80, 0.38, 0.46). With that normal, e₃₁,f is −0.90 C/m² for a stretch along (x, y, z) = (0.46, 0.89, 0.07), against −0.47 for one across that. Of the −0.90, −0.29 comes from the electrons with the atoms held, and −0.61 from the atoms' shifts, which follow the vibration at 36 cm⁻¹ (66% Ag and 19% O, by kinetic energy). The harvesting figure e₃₁,f²/ε is up to 6.9 GPa, with the normal along (x, y, z) = (−0.82, 0.46, 0.35), where e₃₁,f is 0.88 C/m² in size and the film's relative permittivity is 12.8.", "In size, the largest longitudinal d is 10.2 pC/N, along (x, y, z) = (−0.77, 0.57, 0.30). The largest voltage coefficient g of a plate with electrodes on its faces, which is d over the free crystal's permittivity, both along its normal, is 92.1 mV m/N, along (x, y, z) = (−0.74, 0.63, 0.21). The largest shear coefficient of any cut is 26.7 pC/N in size, with the field along (x, y, z) = (−0.92, 0.00, 0.40), and the shear in a plane that contains the field. The hydrostatic coefficient, which is the polarisation that an equal pressure on all sides gives, is 0.3 pC/N in size. For a field along the polar axis, in whichever sense gives the larger result, the least of the three principal strain coefficients is −1.1 pC/N.", "The remaining notes are on the crystal's structure and ground state.", "The crystal lies 15 meV per atom above another structure of this formula, one built by analogy with a form of AgInP₂O₇, in space group P2_1/c."]}, "run_times": {"this_property": ["r²SCAN DFPT Γ-point phonons, permittivity and Born charges with their ground state (11 atoms, 75 k-points, further k-points of its own for the field's response): 22 s on 16 vCPUs (Intel Xeon).", "r²SCAN single point with Berry-phase polarisation, 9 runs (11 atoms, 150 k-points): 20 to 31 s each on 4 vCPUs (Intel Xeon), summing to 3.7 min.", "Together these used 21 vCPU-minutes."]}}